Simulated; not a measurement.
{"formula": "HfZr2TiN", "space_group": "P4/mmm", "property": "magnetic ground state among collinear orders", "method": {"name": "r²SCAN", "program": "dft", "known_error": "On metals with no moment on V to Ni or in an f shell in our tests, it told rightly whether a magnet has a net moment or is an antiferromagnet in 4 of 7, gave moments to 7 of 18 that have no magnetic order, and made weak magnets' moments several times too large. Its competing phases and elements may have used any of our builds. Put on one zero, their energies agreed within 0.13 meV per atom in nine of ten, but about one magnetic run in fifty ended in another state."}, "notes": ["The moments are spins alone, and a site's is that within a sphere whose radius is about 0.4 of its atom's shortest bond.", "The values with spin–orbit coupling rest on a further run, with no atom moved and the spins started along c. All the others leave it out.", "r²SCAN can give a metal moments that are too large, or that the real one lacks, and can choose the wrong order."], "caution": "Some of these results are doubtful; see the notes after them.", "values": {"magnetic_order": "antiferromagnetic", "kind_of_order_is_decided_in_this_method": true, "net_moment_μB_per_formula_unit": 0.0, "site_moments_μB": {"Ti": [1.05, -1.05]}, "with_spin_orbit": {"sizes_of_spin_moments_μB": {"Ti": 1.07}}, "without_it_on_the_same_k_points": {"sizes_of_spin_moments_μB": {"Ti": 1.05}}, "list_of_orders": [{"order": "the ground state's order (spins opposed in all of the Ti–Ti pairs at 4.38 Å and all at 4.53 Å)", "energy_meV_per_magnetic_atom": -26}, {"order": "spins opposed in all of the Ti–Ti pairs at 4.38 Å and half at 4.53 Å (0.8 μB on Ti)", "energy_meV_per_magnetic_atom": -10.1}, {"order": "spins opposed in none of the Ti–Ti pairs at 4.38 Å and all at 4.53 Å (0.7 μB on Ti)", "energy_meV_per_magnetic_atom": -1.1}, {"order": "spins opposed in none of the Ti–Ti pairs at 4.38 Å and half at 4.53 Å (0.8 μB on Ti)", "energy_meV_per_magnetic_atom": -0.3}, {"order": "parallel spins (0.7 μB on Ti)", "energy_meV_per_magnetic_atom": 0}]}, "structure": {"cell": {"a": 4.53, "c": 4.399}, "sites": [["Hf", "1a", 0, 0, 0], ["Zr", "2e", 0, 0.5, 0.5], ["Ti", "1c", 0.5, 0.5, 0], ["N", "1b", 0, 0, 0.5]], "relaxed_in": "r²SCAN", "starting_structure": "a calculated one from the Alexandria database"}, "ground_state": {"method": "r²SCAN", "program": "dft", "energy_above_hull_meV_per_atom": 90}, "notes_on_the_results": {"notes": ["By their coarse meshes of k-points, the list's energies can be several meV off.", "Spins are opposed in all of the Ti–Ti pairs at 4.40 Å and in all at 4.53 Å. The spins form alternating (111) layers, 2.6 Å apart.", "This is the lowest state found from seven collinear starts. The list's distances and energies, per Ti, are from rougher runs with fewer k-points, on the structure relaxed from parallel spins. With the two compared states relaxed and with the full k-points, this state lies 28 meV per Ti below parallel spins. The list leaves out further states, from +5.8 up."]}}